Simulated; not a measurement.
{"formula": "BaAg2SiSe3S", "space_group": "P1", "property": "Pockels effect", "method": {"name": "r²SCAN perturbation theory for χ⁽²⁾, the Raman tensors and the Born charges, and r²SCAN+rVV10 finite displacements for the vibrations at Γ, in a clamped cell at 0 K and at low optical frequency", "program": "The DFT code, with our own scripts for combining those by Veithen, Gonze and Ghosez's formula", "known_error": "In our tests on three crystals whose gaps in r²SCAN are under 1.5 eV, CdSe's r was 0.9 times the measured one, GaAs's 1.4 times, and CuCl's had the wrong sign."}, "notes": ["r is in Voigt's notation, with x along a and y in the plane of a and b. Symmetry gives the entries that aren't listed, and all change sign in the inverted crystal.", "Each largest value is over all polarisations of the light and directions of the field. The field's sense, which isn't given, is the one that makes r positive, and its parts' signs follow that.", "A field E changes the refractive index n by −n³rE/2.", "The electrons' and the ions' parts are given for the six largest entries only.", "The remaining notes are on the crystal's structure and ground state.", "r²SCAN+rVV10 puts Cu's and Ag's filled d levels too high, so such a compound's gap is typically 0.6 to 1.1 eV too narrow, and can close."], "values": {"largest_r_pm_per_V": 4.17, "largest_n3r_pm_per_V": 67.2, "largest_n3r_over_the_permittivity_along_the_field_pm_per_V": 5.51, "of_the_largest_r": {"light_polarised": "at θ = 39° from z and φ = 64° from x", "field": "at θ = 20° from z and φ = 67° from x", "electrons_part_pm_per_V": 0.58, "ions_part_pm_per_V": 3.58, "clamped_permittivity_along_the_field": 12.6, "vibrations_that_give_most": [{"frequency_cm-1": 56, "part_pm_per_V": 1.36, "kinetic_energy": "72% on Ag and 18% on Se"}, {"frequency_cm-1": 49, "part_pm_per_V": 1.1, "kinetic_energy": "56% on Ag, 24% on Ba and 13% on Se"}]}, "of_the_largest_n3r_over_the_permittivity": {"light_polarised": "at θ = 37° from z and φ = 70° from x", "field": "at θ = 26° from z and φ = 28° from x", "refractive_index": 2.526, "r_pm_per_V": 4.01, "electrons_part_pm_per_V": 0.58, "ions_part_pm_per_V": 3.43, "clamped_permittivity_along_the_field": 11.7, "vibrations_that_give_most": [{"frequency_cm-1": 56, "part_pm_per_V": 1.41, "kinetic_energy": "72% on Ag and 18% on Se"}, {"frequency_cm-1": 49, "part_pm_per_V": 1.15, "kinetic_energy": "56% on Ag, 24% on Ba and 13% on Se"}]}, "r_pm_per_V": {"r43": 3.12, "r11": -2.5, "r22": -1.88, "r32": 1.8, "r53": 1.77, "r21": 1.59, "r62": 1.04, "r31": 0.87, "r12": 0.79, "r13": -0.77, "r33": 0.75, "r61": 0.55, "r41": -0.4, "r42": 0.39, "r23": 0.38, "r63": -0.34, "r52": 0.26, "r51": -0.25}, "electrons_parts_pm_per_V": {"r43": 0.63, "r11": -1.11, "r22": -0.72, "r32": 0.57, "r53": 0.3, "r21": 0.35}, "ions_parts_pm_per_V": {"r43": 2.49, "r11": -1.39, "r22": -1.16, "r32": 1.23, "r53": 1.47, "r21": 1.24}, "refractive_indices_for_light_polarised": {"at θ = 85° from z and φ = −134° from x": 2.415, "at θ = 49° from z and φ = 132° from x": 2.544, "at θ = 42° from z and φ = −39° from x": 2.62}}, "structure": {"cell": {"a": 6.339, "b": 6.43, "c": 6.42, "alpha": 112.78, "beta": 114.26, "gamma": 101.07}, "sites": [["Ag", "1a", 0, 0, 0], ["Ag", "1a", 0.3669, 0.3692, 0.9712], ["Ba", "1a", 0.1791, 0.6934, 0.476], ["Si", "1a", 0.6983, 0.1868, 0.4789], ["Se", "1a", 0.3526, 0.8413, 0.1019], ["Se", "1a", 0.6511, 0.5294, 0.4799], ["Se", "1a", 0.7193, 0.2191, 0.8541], ["S", "1a", 0.0312, 0.1668, 0.4844]], "relaxed_in": "r²SCAN+rVV10", "starting_structure": "a calculated one from the Open Quantum Materials Database"}, "ground_state": {"method": "r²SCAN+rVV10", "program": "dft", "energy_above_hull_meV_per_atom": 8, "magnetic_order": "none"}, "notes_on_the_results": {"notes": ["The electrons' response keeps r²SCAN's own gap, which is about 0.9 eV on its k-mesh, though a mesh can miss the band edges. The cell is clamped, as above its acoustic resonances, so the part that a piezoelectric strain adds is left out.", "The product n³r is largest for about the same light and field as r."]}, "run_times": {"this_property": ["r²SCAN DFPT Raman tensors and χ⁽²⁾ with their ground state (8 atoms, 4×4×4 k-mesh, 7×7×7 k-mesh for the density and further k-points of its own for the field's response): 7.1 min on 16 vCPUs (AMD EPYC).", "r²SCAN+rVV10 finite-difference Γ-point phonons with their ground state (8 atoms, 5×5×5 k-mesh): 3.8 min on 16 vCPUs (AMD EPYC).", "r²SCAN DFPT permittivity and Born charges with their ground state (8 atoms, 5×5×5 k-mesh, further k-points of its own for the field's response): 51 s on 16 vCPUs (AMD EPYC).", "Together these used 3.2 vCPU-hours."]}}